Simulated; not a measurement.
{"formula": "Ca3RuO6", "space_group": "R-3", "property": "shifts of the vibrations at Γ with pressure", "method": {"name": "harmonic modes at Γ, from force constants by displacements in r²SCAN, in cells with 2% less and more volume, with the shape and atoms relaxed, in the same magnetic order", "program": "The DFT code, with our own scripts for the modes and their slopes", "known_error": "In our only test on a metal, Sb, the slope was nearly twice the measured one, while in 14 insulators without moments, half of 62 measured slopes, all under 10 cm⁻¹ per GPa, were met within 0.4."}, "notes": ["A Grüneisen parameter is −d ln ν/d ln V, and a slope is that times the frequency over the bulk modulus, both at zero pressure and 0 K.", "In our tests, two codes' Grüneisen parameters differed by up to 0.15 for lines above 170 cm⁻¹, and mostly by up to 0.4 for those from 90 to 150, and none under 90 was compared. For a line near 90 cm⁻¹ that pressure softens fast, they were −5.9 and −4.4.", "In our tests on 20 non-magnetic metals in r²SCAN, 1.5 times the k-points along each axis changed the highest line's Grüneisen parameter by 3% or less in 18, and by 10 and 14% in the other two.", "The k-points can move a metal's low modes far: in our tests a denser mesh raised one by half in one metal, and made a large imaginary one real in another.", "The remaining notes are on the crystal's structure and ground state.", "Without a U, r²SCAN can turn an insulating oxide or halide with moments into a metal.", "r²SCAN can give a metal moments that are too large, or that the real one lacks, and can choose the wrong order."], "caution": "Some of these results are doubtful; see the notes after them.", "structure": {"cell": {"a": 9.33, "c": 10.862}, "sites": [["Ca", "18f", 0.0423, 0.2693, 0.2023], ["Ru", "3a", 0, 0, 0], ["Ru", "3b", 0, 0, 0.5], ["O", "18f", 0.0265, 0.1843, 0.4032], ["O", "18f", 0.027, 0.1791, 0.8964]], "relaxed_in": "r²SCAN", "starting_structure": "a calculated one from the Open Quantum Materials Database"}, "values": {"highest_mode_slope_cm-1_per_GPa": 5.8, "highest_mode_gruneisen_parameter": 0.94, "least_gruneisen_parameter_of_modes_from_50_cm-1": -0.8, "modes": [{"frequency_cm-1": 117, "symmetry": "Au", "allowed_in": "infrared", "gruneisen_parameter": -0.8, "slope_cm-1_per_GPa": -0.8, "kinetic_energy_and_motion": "Ru 44%, Ca 32%, O 24%; shifts RuO₆ groups"}, {"frequency_cm-1": 123, "symmetry": "Eu", "allowed_in": "infrared", "gruneisen_parameter": 0.1, "slope_cm-1_per_GPa": 0.1, "kinetic_energy_and_motion": "Ca 43%, Ru 36%, O 21%"}, {"frequency_cm-1": 159, "symmetry": "Eu", "allowed_in": "infrared", "gruneisen_parameter": 0.7, "slope_cm-1_per_GPa": 0.9, "kinetic_energy_and_motion": "Ca 56%, Ru 23%, O 22%"}, {"frequency_cm-1": 170, "symmetry": "Eg", "allowed_in": "Raman", "gruneisen_parameter": 3.73, "slope_cm-1_per_GPa": 5.5, "kinetic_energy_and_motion": "Ca 83%, O 17%"}, {"frequency_cm-1": 185, "symmetry": "Ag", "allowed_in": "Raman", "gruneisen_parameter": 1.1, "slope_cm-1_per_GPa": 1.8, "kinetic_energy_and_motion": "Ca 89%"}, {"frequency_cm-1": 197, "symmetry": "Au", "allowed_in": "infrared", "gruneisen_parameter": 1.09, "slope_cm-1_per_GPa": 1.9, "kinetic_energy_and_motion": "Ca 70%, Ru 15%"}, {"frequency_cm-1": 199, "symmetry": "Ag", "allowed_in": "Raman", "gruneisen_parameter": 0.87, "slope_cm-1_per_GPa": 1.5, "kinetic_energy_and_motion": "Ca 69%, O 31%"}, {"frequency_cm-1": 210, "symmetry": "Eg", "allowed_in": "Raman", "gruneisen_parameter": 1.38, "slope_cm-1_per_GPa": 2.5, "kinetic_energy_and_motion": "O 71%, Ca 29%; turns RuO₆ groups"}, {"frequency_cm-1": 227, "symmetry": "Ag", "allowed_in": "Raman", "gruneisen_parameter": 1.81, "slope_cm-1_per_GPa": 3.6, "kinetic_energy_and_motion": "Ca 67%, O 33%"}, {"frequency_cm-1": 227, "symmetry": "Eg", "allowed_in": "Raman", "gruneisen_parameter": 1.25, "slope_cm-1_per_GPa": 2.5, "kinetic_energy_and_motion": "Ca 50%, O 50%"}, {"frequency_cm-1": 239, "symmetry": "Eu", "allowed_in": "infrared", "gruneisen_parameter": 2.92, "slope_cm-1_per_GPa": 6.1, "kinetic_energy_and_motion": "Ca 65%, O 27%"}, {"frequency_cm-1": 240, "symmetry": "Au", "allowed_in": "infrared", "gruneisen_parameter": 1.98, "slope_cm-1_per_GPa": 4.1, "kinetic_energy_and_motion": "Ca 55%, Ru 40%"}, {"frequency_cm-1": 255, "symmetry": "Eg", "allowed_in": "Raman", "gruneisen_parameter": 1.94, "slope_cm-1_per_GPa": 4.3, "kinetic_energy_and_motion": "Ca 51%, O 49%"}, {"frequency_cm-1": 271, "symmetry": "Au", "allowed_in": "infrared", "gruneisen_parameter": 1.83, "slope_cm-1_per_GPa": 4.3, "kinetic_energy_and_motion": "Ca 70%, O 29%"}, {"frequency_cm-1": 273, "symmetry": "Eg", "allowed_in": "Raman", "gruneisen_parameter": 1.96, "slope_cm-1_per_GPa": 4.6, "kinetic_energy_and_motion": "Ca 74%, O 26%"}, {"frequency_cm-1": 275, "symmetry": "Eu", "allowed_in": "infrared", "gruneisen_parameter": 1.69, "slope_cm-1_per_GPa": 4.0, "kinetic_energy_and_motion": "Ca 53%, Ru 31%, O 15%"}, {"frequency_cm-1": 276, "symmetry": "Ag", "allowed_in": "Raman", "gruneisen_parameter": 1.45, "slope_cm-1_per_GPa": 3.5, "kinetic_energy_and_motion": "O 55%, Ca 45%; turns RuO₆ groups"}, {"frequency_cm-1": 313, "symmetry": "Eu", "allowed_in": "infrared", "gruneisen_parameter": 1.42, "slope_cm-1_per_GPa": 3.9, "kinetic_energy_and_motion": "O 84%, Ca 16%; bends RuO₆ groups"}, {"frequency_cm-1": 327, "symmetry": "Au", "allowed_in": "infrared", "gruneisen_parameter": 1.13, "slope_cm-1_per_GPa": 3.2, "kinetic_energy_and_motion": "O 93%; bends RuO₆ groups"}, {"frequency_cm-1": 330, "symmetry": "Ag", "allowed_in": "Raman", "gruneisen_parameter": 2.03, "slope_cm-1_per_GPa": 5.8, "kinetic_energy_and_motion": "O 78%, Ca 22%; turns RuO₆ groups"}, {"frequency_cm-1": 337, "symmetry": "Eu", "allowed_in": "infrared", "gruneisen_parameter": 1.01, "slope_cm-1_per_GPa": 3.0, "kinetic_energy_and_motion": "O 84%; bends RuO₆ groups"}, {"frequency_cm-1": 367, "symmetry": "Au", "allowed_in": "infrared", "gruneisen_parameter": 1.36, "slope_cm-1_per_GPa": 4.3, "kinetic_energy_and_motion": "O 88%; bends RuO₆ groups"}, {"frequency_cm-1": 384, "symmetry": "Au", "allowed_in": "infrared", "gruneisen_parameter": 1.22, "slope_cm-1_per_GPa": 4.1, "kinetic_energy_and_motion": "O 78%; bends RuO₆ groups"}, {"frequency_cm-1": 390, "symmetry": "Ag", "allowed_in": "Raman", "gruneisen_parameter": 0.91, "slope_cm-1_per_GPa": 3.1, "kinetic_energy_and_motion": "O 99%; bends RuO₆ groups"}, {"frequency_cm-1": 400, "symmetry": "Eu", "allowed_in": "infrared", "gruneisen_parameter": 0.87, "slope_cm-1_per_GPa": 3.0, "kinetic_energy_and_motion": "O 61%, Ru 31%; bends RuO₆ groups"}, {"frequency_cm-1": 403, "symmetry": "Eg", "allowed_in": "Raman", "gruneisen_parameter": 1.07, "slope_cm-1_per_GPa": 3.8, "kinetic_energy_and_motion": "O 94%; bends RuO₆ groups"}, {"frequency_cm-1": 407, "symmetry": "Ag", "allowed_in": "Raman", "gruneisen_parameter": 0.84, "slope_cm-1_per_GPa": 3.0, "kinetic_energy_and_motion": "O 94%; bends RuO₆ groups"}, {"frequency_cm-1": 427, "symmetry": "Au", "allowed_in": "infrared", "gruneisen_parameter": 0.49, "slope_cm-1_per_GPa": 1.8, "kinetic_energy_and_motion": "O 67%, Ru 21%; bends RuO₆ groups"}, {"frequency_cm-1": 446, "symmetry": "Eu", "allowed_in": "infrared", "gruneisen_parameter": 0.91, "slope_cm-1_per_GPa": 3.5, "kinetic_energy_and_motion": "O 80%, Ru 17%; bends RuO₆ groups"}, {"frequency_cm-1": 451, "symmetry": "Eg", "allowed_in": "Raman", "gruneisen_parameter": 1.02, "slope_cm-1_per_GPa": 4.0, "kinetic_energy_and_motion": "O 97%; bends RuO₆ groups"}, {"frequency_cm-1": 488, "symmetry": "Eg", "allowed_in": "Raman", "gruneisen_parameter": 1.32, "slope_cm-1_per_GPa": 5.6, "kinetic_energy_and_motion": "O 97%; stretches Ru–O antisymmetrically"}, {"frequency_cm-1": 523, "symmetry": "Au", "allowed_in": "infrared", "gruneisen_parameter": 1.44, "slope_cm-1_per_GPa": 6.5, "kinetic_energy_and_motion": "O 79%, Ru 18%; stretches Ru–O antisymmetrically"}, {"frequency_cm-1": 541, "symmetry": "Eu", "allowed_in": "infrared", "gruneisen_parameter": 1.38, "slope_cm-1_per_GPa": 6.5, "kinetic_energy_and_motion": "O 91%; stretches Ru–O antisymmetrically"}, {"frequency_cm-1": 557, "symmetry": "Au", "allowed_in": "infrared", "gruneisen_parameter": 1.31, "slope_cm-1_per_GPa": 6.4, "kinetic_energy_and_motion": "O 92%; stretches Ru–O antisymmetrically"}, {"frequency_cm-1": 558, "symmetry": "Ag", "allowed_in": "Raman", "gruneisen_parameter": 1.28, "slope_cm-1_per_GPa": 6.2, "kinetic_energy_and_motion": "O 98%; stretches Ru–O symmetrically"}, {"frequency_cm-1": 576, "symmetry": "Eu", "allowed_in": "infrared", "gruneisen_parameter": 1.29, "slope_cm-1_per_GPa": 6.5, "kinetic_energy_and_motion": "O 85%; stretches Ru–O antisymmetrically"}, {"frequency_cm-1": 580, "symmetry": "Eg", "allowed_in": "Raman", "gruneisen_parameter": 1.14, "slope_cm-1_per_GPa": 5.7, "kinetic_energy_and_motion": "O 98%; stretches Ru–O antisymmetrically"}, {"frequency_cm-1": 710, "symmetry": "Ag", "allowed_in": "Raman", "gruneisen_parameter": 0.94, "slope_cm-1_per_GPa": 5.8, "kinetic_energy_and_motion": "O 100%; stretches Ru–O symmetrically"}], "bulk_modulus_GPa": 115, "percent_change_of_axes_for_1_percent_of_volume": {"a": 0.28, "c": 0.43}}, "ground_state": {"method": "r²SCAN", "program": "dft", "energy_above_hull_meV_per_atom": 10, "magnetic_order": "ferromagnetic"}, "notes_on_the_results": {"notes": ["If it's really a metal, free electrons largely hide the infrared lines.", "A separate calculation of its harmonic spectrum, by frozen waves, found no imaginary mode at its own wavevectors.", "The remaining notes are on the crystal's structure and ground state.", "The Ru ions lie on a symmetry axis and, by a rough count from the net moment, may have their d level partly filled. Uniform strains that split it led to no clearly lower state, but no run started from a Jahn–Teller distortion that alternates from ion to ion. So r²SCAN could have missed a gap that needs such a distortion, or an order of the orbitals or charges.", "The ground state leaves out spin–orbit coupling, which is strong on Ru, and can change or remove the moments, and with them the order and any gap."]}, "run_times": {"this_property": ["r²SCAN relaxation in a fixed cell, 5 runs (20 atoms, 324 k-points, spin-polarised): from 32 s (2 steps) to 59 s (5 steps) on 16 vCPUs (AMD EPYC), summing to 3.7 min.", "r²SCAN finite-difference Γ-point phonons with their ground state, 3 runs (20 atoms, 324 k-points, spin-polarised): 40 to 70 min each on 16 vCPUs, summing to 2.6 h.", "Together these used 42 vCPU-hours."]}}